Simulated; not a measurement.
{"fragment": "HCHO", "formula": "CH2O", "covered_by": "PF3*, 3 in the cell, or 3.0 a nm²", "face": "Rh(111)", "about": "Part of a network of reactions for the thermal atomic layer deposition of Rh on itself. The slab was cut from the crystal at rev-vdW-DF2's lattice (a = 3.811 Å), and is 6.6 Å thick, with its lowest 50% of atoms held. In rev-vdW-DF2's tests of this slab with Cl, CO and an adatom, a finer k-mesh than the energies' moved an energy of adsorption by up to 0.01 eV (0.6%), a wider cell (where the site was the same) by 0.04 eV (2.1%), and more held layers by 0.06 eV (3.0%), where the percentages are of those energies' mean size. The clean slab has no moment in rev-vdW-DF2, but r²SCAN+rVV10 has a magnetic state that is 3 meV an atom lower, which isn't used.", "method": "Plane-wave PAW DFT in our DFT code. rev-vdW-DF2 made the structures and vibrations, from starts that learned potentials proposed, and r²SCAN+rVV10, optB88-vdW and RPBE are single points on those structures. optB88-vdW is close kin to rev-vdW-DF2, so their agreement shows little. RPBE has no dispersion, so it binds large fragments too weakly, to the slab and to each other. A star marks what is adsorbed. Energies are electronic, with no zero-point energy unless they say so. PET-MAD ran with D3 dispersion. The slab is Rh64, with its lowest 32 atoms held, in a cell of 1.01 nm² by 22.5 Å, with a dipole correction. Its k-mesh is 2×2 shifted for structures and 3×3 shifted for energies, which are extrapolated from a Gaussian smearing of 0.2 eV. Each energy had a search for lower electronic states. rev-vdW-DF2's also tested for a magnet, and the other methods have spin only where it found one. In a bond or a structure the slab's atoms are marked (s) and the layer's (l), and z is from the slab's highest atom under the layer alone. Atoms count as bonded within 1.22 times the sum of their covalent radii plus 0.1 Å, and hollows of different stacking aren't told apart. Wavenumbers are with the slab held still, so by the reduced mass the stretch of a bond to one of its atoms is too low, by up to about half where that atom is much the lighter. The layer is held still too, so the stretch of a heavy atom's bond to one of its light atoms can be several times too low. The layer's copies are spectators, and whatever the equation names is added to them. Every structure has that same count, which stay whole on the slab but are arranged anew, and its energy is taken against the layer alone, as its own search arranged it, which needn't be the lowest way. What is added can squeeze the spectators into the rest of a small cell, which can cost more than on a wide face at this coverage. Only a metal atom that is added, bare or in a complex, may bond to spectators, and not if one of its ligands is their like. Any other bond to one counts as another species, and so as another step. Whether such a layer would form, or last at a process's temperature, isn't tested here.", "the_layer_alone_in_rev-vdW-DF2": {"copies_by_their_bonds": {"P to 1 Rh": 3}}, "known_errors": ["Against 9 binding energies of H, O and small molecules on Ru, Rh and Ir, derived from measurements, the mean absolute error was 0.33 eV (29% of the mean size) in rev-vdW-DF2, 0.49 (43%) in r²SCAN+rVV10, 0.33 (29%) in optB88-vdW and 0.29 (25%) in RPBE. In rev-vdW-DF2, all of them were too strong. RPBE's error is mostly that of NH₃ and two alkanes, which it binds too weakly or not at all. In rev-vdW-DF2, 7 differences between them of over 0.2 eV (0.61 on average) were 25% off, and 100% had the right sign. So rev-vdW-DF2 missed our pass mark (0.2 eV and 25%, with differences under 50% off and 85% right in sign). Trends between faces are barely tested. No measured case had a halogen, a precursor or a large ligand, or was on Mo or a compound.", "That check is of clean faces. Among spectators only two values were checked, water's binding among O on Ru and CO's barrier to burning among O on Rh (with 0.44 of a layer, against the measured 0.5), and the mean absolute error was 0.18 eV (20% of the mean size) in rev-vdW-DF2, 0.33 (37%) in r²SCAN+rVV10, 0.18 (21%) in optB88-vdW and 0.27 (30%) in RPBE. These are too few for a pass.", "A lower arrangement may exist. A fragment that is no step's reactant has seldom had such a start.", "Of 161 random states and tops on covered faces, a search twice as long from another seed found one lower by over 0.1 eV for 29 (18%), by 1.12 eV at most, and only a higher one for 25. It found one for 1 of the 2 that had none.", "In 14 random cases with no spin in the narrower cells, VASP's r²SCAN+rVV10 gave the saddles' heights over their two ends within 0.008 eV of this program's on average (1.0% of their mean size), and 0.04 eV at worst."], "search": "The learned potential PET-MAD relaxed 72 starts, and then 32 changes to the lowest. Some were set aside, as it broke up (1 start). Another learned potential relaxed the lowest again. DFT relaxed 5 of the proposed structures.", "reaction": "HCHO(g) → HCHO*", "its_energy_eV": {"covered": {"rev-vdW-DF2": -1.15, "r²SCAN+rVV10": -1.42, "optB88-vdW": -1.16, "RPBE": -0.28, "range": "1.14 eV, 114% of their mean size (0.27 eV without RPBE)", "signs": "agree"}, "clean": {"rev-vdW-DF2": -1.13, "r²SCAN+rVV10": -1.4, "optB88-vdW": -1.11, "RPBE": -0.34}}, "rise_from_the_clean_face_eV": {"rev-vdW-DF2": -0.02, "r²SCAN+rVV10": -0.02, "optB88-vdW": -0.05, "RPBE": 0.06, "range": "0.11 eV, of values near zero (0.03 eV without RPBE)", "signs": "differ, but only by RPBE's"}, "in_rev-vdW-DF2": {"bonded": "C to 1 Rh; O to 2 Rh", "bonded_on_the_clean_face": "C to 1 Rh; O to 2 Rh", "bonds_to_the_slab_Å": {"C1–Rh(s)": [2.08], "O4–Rh(s)": [2.14, 2.15]}, "own_bonds_Å": {"C1–H2": 1.1, "C1–H3": 1.1, "C1–O4": 1.39}, "bader_charge_e": -0.41, "bader_charges_e": {"C1": 0.41, "H2": 0.05, "H3": 0.05, "O4": -0.92}, "work_function_eV": {"the_layer_alone": 5.61, "with_it": 5.46}, "wavenumbers_cm-1": "151 199 262 367 487 632 905 1088 1127 1400 2897 2978", "to_the_nearest_spectators_Å": ["H2–F(l) 3.14", "O4–F(l) 3.18", "O4–P(l) 3.78"], "structure_Å": "C1 0.00 0.00 1.82; H2 0.92 -0.32 2.34; H3 -0.93 -0.31 2.34; O4 0.01 1.36 1.54; Rh(s) 0.00 -0.79 -0.10; Rh(s) -1.32 1.59 -0.12; Rh(s) 1.33 1.59 -0.12; F(l) 3.97 -0.81 2.91; F(l) -2.51 2.68 2.97; P(l) 2.70 3.95 2.13"}, "run_times": ["a search for a fragment's layers with the learned potential PET-MAD (96 atoms): 1,648 s on 16 vCPUs (AMD EPYC).", "anneals by molecular dynamics, and relaxations with a learned potential, and not DFT (76 atoms): 96 s on one shared H100.", "relaxations with a learned potential, and not DFT, 2 runs (76 to 80 atoms): 1 to 2 s each on one shared H100.", "rev-vdW-DF2 relaxation of a slab in our DFT code, 9 runs (76 to 80 atoms): 60 to 502 s each on 16 vCPUs (AMD EPYC, Intel Xeon).", "rev-vdW-DF2 single point on a slab in our DFT code, with a search for lower electronic states, 3 runs (76 to 80 atoms): 48 to 571 s each on 16 vCPUs (AMD EPYC, Intel Xeon).", "a search for a fragment's poses with the learned potential PET-MAD (68 atoms): 93 s on 16 vCPUs (AMD EPYC).", "a search for a fragment's poses among spectators with the learned potential PET-MAD (80 atoms): 437 s on 16 vCPUs (Intel Xeon).", "r²SCAN+rVV10 single point on a slab in our DFT code, with a search for lower electronic states, 2 runs (76 to 80 atoms): 117 to 154 s each on 16 vCPUs (AMD EPYC).", "optB88-vdW single point on a slab in our DFT code, with a search for lower electronic states, 2 runs (76 to 80 atoms): 39 to 71 s each on 16 vCPUs (AMD EPYC).", "RPBE single point on a slab in our DFT code, with a search for lower electronic states, 2 runs (76 to 80 atoms): 44 to 46 s each on 16 vCPUs (AMD EPYC).", "rev-vdW-DF2 force constants of an adsorbate by finite differences in our DFT code (80 atoms): 389 s on 16 vCPUs (AMD EPYC)."]}